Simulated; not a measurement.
{"step": "WOF4* + Si* → WOF3* + SiF*", "face": "tetragonal WSi₂(112)", "about": "Part of a network of reactions for the thermal atomic layer deposition of WSi2 on itself. The slab was cut from the crystal at rev-vdW-DF2's lattice (a = 3.226, c = 7.858 Å), and is 8.4 Å thick, with its lowest 57% of atoms held and Si outermost. In rev-vdW-DF2 it had the lowest surface energy of 19 endings of 9 low-index faces that aren't polar, each in its smallest cell, at chemical potentials midway between those of the film's equilibria with its two neighbouring solids. In rev-vdW-DF2's tests of this slab with Cl, CO and an adatom, a finer k-mesh than the energies' moved an energy of adsorption by up to 0.005 eV (0.3%), a wider cell (where the site was the same) by 0.04 eV (2.4%), and more held layers by 0.09 eV (5.5%), where the percentages are of those energies' mean size. Its outer atoms shift off their symmetric places, in patterns that lie within 0.02 eV a cell of one another. The film is taken to be this form of the crystal, though it may grow in another, or be amorphous.", "method": "Plane-wave PAW DFT in our DFT code. rev-vdW-DF2 made the structures and vibrations, from starts that learned potentials proposed, and r²SCAN+rVV10, optB88-vdW and RPBE are single points on those structures. optB88-vdW is close kin to rev-vdW-DF2, so their agreement shows little, and RPBE has no dispersion, so it binds large fragments too weakly. A star marks what is adsorbed. Each fragment is alone in its cell on a clean face, where a film that grows is crowded and rough. Energies are electronic, with no zero-point energy unless they say so. The slab is W24Si60, with its lowest 48 atoms held, in a cell of 1.24 nm² by 27.5 Å, with a dipole correction. Its k-mesh is 2×2 shifted for structures and 3×3 for energies, which are extrapolated from a Gaussian smearing of 0.2 eV. Each energy had a search for lower electronic states. rev-vdW-DF2's also tested for a magnet, and the other methods have spin only where it found one. Wavenumbers are with the slab held still, so by the reduced mass the stretch of a bond to one of its atoms is too low, by up to about half where that atom is much the lighter. Reactants and products are each at their lowest found, and apart, from runs that aren't among those timed here. For a metal complex that any cycle doses, a whole silane, H2, O2, O3 and N2O, that is only among the forms in which it lands from the gas. Atoms count as bonded within 1.22 times the sum of their covalent radii plus 0.1 Å, and hollows of different stacking aren't told apart.", "search": "The learned potential PET-MAD began 18 scans and 40 guesses with the bonds half made, and refined the lowest, which it also tried at 24 other places. Another learned potential climbed from 32 copies of the lowest tops. DFT tried 4 of the lowest paths, and a lower one may exist. Moves between sites and conformers are taken to be faster than the step. One calculator jumped between all these structures, which is the likely cause of any warning on its trajectory's energy.", "known_errors": ["Against 15 barriers of small molecules on Ru, Rh, Ir and NiAl, derived from measurements (three are those of functionals that match molecular beams, one of them RPBE), the mean absolute error was 0.41 eV (46% of the mean size) in rev-vdW-DF2, 0.50 (55%) in r²SCAN+rVV10, 0.35 (39%) in optB88-vdW and 0.16 (18%) in RPBE. On average rev-vdW-DF2 put the 7 from the gas 0.56 eV (77%) too low, the 5 splittings on the surface 0.29 eV (31%) too low and the 3 recombinations 0.28 eV (22%) too high. In rev-vdW-DF2, 29 differences between them of over 0.2 eV (0.87 on average) were 58% off, and 86% had the right sign. So rev-vdW-DF2 missed our pass mark (0.2 eV and 25%, with differences under 50% off and 85% right in sign). RPBE met it. Trends between faces are barely tested. No measured case had a halogen, a precursor or a large ligand, or was on Mo or a silicide.", "In all 26 whole reactions that were checked against tabulated enthalpies (of metal halides, carbonyls and RuO₄), all four methods put the way from the gaseous precursor to the film too far uphill, by a mean 1.6 to 1.9 eV a molecule (47% to 57% of the mean size). Their spread doesn't show this error, and how it's shared among the steps is unknown.", "A random 162 steps were searched again on PET-MAD alone, about three times as hard and from another seed. In rev-vdW-DF2 its top was over 0.1 eV lower (about 14% of a typical barrier) in 24, and that much higher in 11. Only 10 of the lower ones were converged saddles that lead to the products, and those were at most 0.5 eV lower.", "As a test of the program alone, VASP made r²SCAN+rVV10 single points on the same structures for 1099 steps of smaller fragments without spin. Its barriers differed from our DFT code's by a mean 0.004 eV (0.6% of their mean size), and by at most 0.03."], "outcome": "The top is a saddle that was converged on DFT's forces, with a negative curvature along its mode. DFT relaxations from its two sides gave the structures before and after it. Those could stop at 0.05 eV/Å, so either may be a shelf and no true minimum.", "top_above_the_reactants_eV": {"rev-vdW-DF2": 0.39, "r²SCAN+rVV10": 0.46, "optB88-vdW": 0.36, "RPBE": 0.57, "range": "0.21 eV, 47% of their mean size (0.10 eV without RPBE)"}, "reaction_energy_eV": {"rev-vdW-DF2": -1.77, "r²SCAN+rVV10": -2.19, "optB88-vdW": -1.68, "RPBE": -1.2, "range": "0.99 eV, 58% of their mean size (0.51 eV without RPBE)", "signs": "agree"}, "rates": {"about": "By transition-state theory, at kT/h over the highest in free energy of the top and the two sides, with no tunnelling, diffusion or count of equivalent paths. Where two fragments meet, a constant is per site, and is to be multiplied by both coverages. The adsorbate's atoms vibrate harmonically on a rigid slab, with imaginary modes and those under 50 cm⁻¹ raised to that, which understates the entropy of what is loosely bound.", "°C": [200, 300, 400], "forward": {"rev-vdW-DF2_zero_point_change_to_the_top_eV": -0.02, "rev-vdW-DF2_prefactor_over_the_top_at_300_°C_per_s": "2.6e+12", "log10_rate_constant_per_s": {"rev-vdW-DF2": [8.5, 9.2, 9.7], "r²SCAN+rVV10": [7.7, 8.5, 9.1], "optB88-vdW": [8.8, 9.5, 9.9], "RPBE": [6.6, 7.6, 8.4], "range": [2.2, 1.9, 1.5], "range_without_RPBE": [1.1, 1.0, 0.8]}}, "backward": {"rev-vdW-DF2_zero_point_change_to_the_top_eV": -0.03, "rev-vdW-DF2_prefactor_over_the_top_at_300_°C_per_s": "5.2e+13", "log10_rate_constant_per_s": {"rev-vdW-DF2": [-8.9, -4.9, -2.1], "r²SCAN+rVV10": [-14.3, -9.3, -5.9], "optB88-vdW": [-7.7, -4.0, -1.3], "RPBE": [-4.8, -1.5, 0.8], "range": [9.5, 7.8, 6.7], "range_without_RPBE": [6.6, 5.3, 4.6]}}}, "in_rev-vdW-DF2": {"apart": {"WOF4*": "W to 1 Si", "Si*": "Si to 4 Si and 1 W", "WOF3*": "W to 2 Si and 1 W; F to 1 Si; O to 1 Si", "SiF*": "Si to 4 Si and 1 W"}, "along_the_path": {"before": {"eV_against_the_top_on_the_structures_mesh": -0.37, "parting_W1–F4_Å": 1.88, "forming_F4–Si7_Å": 3.58, "bonded": "W to 1 Si; Si to 4 Si and 1 W"}, "top": {"eV_against_the_top_on_the_structures_mesh": 0.0, "parting_W1–F4_Å": 2.06, "forming_F4–Si7_Å": 2.01, "bonded": "W to 1 Si; Si to 3 Si and 1 W"}, "after": {"eV_against_the_top_on_the_structures_mesh": -0.39, "parting_W1–F4_Å": 3.6, "forming_F4–Si7_Å": 1.63, "bonded": "W to 1 Si; Si to 2 Si and 1 W"}}, "at_the_top": {"bonds_to_the_slab_Å": {"W1–Si(s)": [2.85], "Si7–Si(s)": [2.42, 2.54, 2.9], "Si7–W(s)": [2.9]}, "own_bonds_Å": {"W1–F2": 1.85, "W1–F3": 1.87, "W1–F4": 2.06, "W1–F5": 1.88, "W1–O6": 1.71, "F4–Si7": 2.01}, "bader_charge_e": -0.05, "bader_charges_e": {"W1": 2.87, "F2": -0.59, "F3": -0.62, "F4": -0.78, "F5": -0.63, "O6": -0.75, "Si7": 0.46}, "work_function_eV": {"clean": 4.63, "with_it": 5.36}, "d_band_centre_of_the_bonded_atoms_when_clean_eV": -0.31, "largest_move_of_a_slab_atom_Å": 0.45, "wavenumbers_cm-1": "116i 20 34 40 71 88 98 167 184 192 206 242 248 253 270 301 376 615 631 674 970", "structure_Å": "W1 0.00 0.00 2.98; F2 1.12 1.45 3.26; F3 1.48 -1.12 2.70; F4 -1.16 -1.55 2.29; F5 -1.41 1.18 2.58; O6 -0.52 -0.52 4.52; Si7 -1.17 -3.15 1.07; Si(s) 0.15 0.09 0.13; Si(s) -0.82 -3.95 -1.70; W(s) -1.60 -1.48 -1.26; Si(s) 0.73 -2.34 -0.40; Si(s) -3.35 -2.88 0.05"}}, "notes": ["WOF4* is taken as it lands from the gas, with no full bond from its W to the slab. A form with one may be much lower, and may be the one in which it lands on another face."], "doubts": ["Some of these results are doubtful; see the notes after them."], "notes_on_the_results": {"doubts": ["SiF* moves distant atoms of the slab by up to 0.41 Å, so its energy may include a change of the face itself."]}, "run_times": ["a search for a fragment's poses with the learned potential PET-MAD (90 atoms): 1,081 s on 16 vCPUs (AMD EPYC).", "a search for a step's saddles with the learned potential PET-MAD (91 atoms): 2,221 s on 16 vCPUs (AMD EPYC).", "rev-vdW-DF2 search for a saddle and its ends in our DFT code, with the learned potential PET-MAD choosing the steps, 2 runs (91 atoms): 558 to 1,160 s each on 16 vCPUs (AMD EPYC).", "rev-vdW-DF2 relaxation of a slab in our DFT code (84 atoms): 26 s on 16 vCPUs (AMD EPYC).", "rev-vdW-DF2 single point on a slab in our DFT code, with a search for lower electronic states, 3 runs (84 to 91 atoms): 15 to 412 s each on 16 vCPUs (AMD EPYC).", "r²SCAN+rVV10 single point on a slab in our DFT code, with a search for lower electronic states, 2 runs (84 to 91 atoms): 90 to 240 s each on 16 vCPUs (AMD EPYC).", "optB88-vdW single point on a slab in our DFT code, with a search for lower electronic states, 2 runs (84 to 91 atoms): 30 to 69 s each on 16 vCPUs (AMD EPYC).", "RPBE single point on a slab in our DFT code, with a search for lower electronic states, 2 runs (84 to 91 atoms): 39 to 56 s each on 16 vCPUs (AMD EPYC, Intel Xeon).", "searches for saddles and their ends with a learned potential, and not DFT (91 atoms): 35 s on one shared H100.", "rev-vdW-DF2 force constants of an adsorbate by finite differences in our DFT code, 2 runs (91 atoms): 375 to 436 s each on 16 vCPUs (AMD EPYC)."]}